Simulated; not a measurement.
{"formula": "BaCoSi2", "space_group": "R-3m", "property": "plasma frequency and Fermi velocity", "method": {"name": "r²SCAN", "program": "The DFT code and BoltzTraP2 26.3.1", "known_error": "In our tests on 28 metals, its plasma frequencies missed the measured ones by 13% in the median and were mostly too high, most of all in the magnets Fe and FeSn, at 1.7 and 2.6 times the measured."}, "notes": ["BoltzTraP2 interpolated the bands from 338 irreducible k-points. The sums over the Fermi surface are at 300 K, without spin–orbit coupling. The plasma frequency is Drude's, unscreened. All electrons are taken to have one mean free path λ, which isn't calculated. Correlations that make electrons heavier are left out.", "These are the figures of the magnetic order that is given, and can change much with that order.", "The remaining notes are on the crystal's structure and ground state.", "r²SCAN puts the magnetic metals Cr, Fe and Co too low in energy beside many of their compounds, so one that has been made can seem unstable, most of all where that element is among its competing phases.", "r²SCAN can give a metal moments that are too large, or that the real one lacks, and can choose the wrong order."], "values": {"plasma_frequency_eV": 3.52, "rms_fermi_velocity_1e5_m_per_s": 4.97, "resistivity_times_mean_free_path_1e-16_ohm_m2": 20.8, "lowest_plasma_frequency_eV": 2.01, "highest_plasma_frequency_eV": 4.07, "resistivity_times_mean_free_path_along_best_axis_1e-16_ohm_m2": 16.1, "resistivity_times_mean_free_path_along_worst_axis_1e-16_ohm_m2": 49.8}, "structure": {"cell": {"a": 3.933, "c": 18.134}, "sites": [["Ba", "3a", 0, 0, 0], ["Co", "3b", 0, 0, 0.5], ["Si", "6c", 0, 0, 0.1974]], "relaxed_in": "r²SCAN", "starting_structure": "a calculated one from the Alexandria database"}, "ground_state": {"method": "r²SCAN", "program": "dft", "energy_above_hull_meV_per_atom": 88, "magnetic_order": "antiferromagnetic"}, "notes_on_the_results": {"notes": ["The plasma frequency is 4.07 eV in the ab plane and 2.01 along c, with a root mean square of 3.52. On their own k-mesh, these sums have 0.39 states per eV and atom at the Fermi level.", "The resistivity times λ is 16.1 × 10⁻¹⁶ Ω m² in the ab plane and 49.8 along c, with a harmonic mean of 20.8.", "The remaining notes are on the crystal's structure and ground state.", "Another structure of this formula, one from Alexandria in space group Pmmn, lies 44 meV per atom below the crystal."]}, "run_times": {"this_property": ["r²SCAN single point with band energies, 5 runs (8 atoms, 675 k-points, spin-polarised): from 6 s (bands at 49 k-points) to 34 s (bands at 320 k-points) on 16 vCPUs, summing to 98 s.", "BoltzTraP2, band interpolation and Boltzmann transport, 3 runs (8 atoms, 16 bands): from 8 s (49 irreducible k-points) to 9 s (160 irreducible k-points) on 4 vCPUs (AMD EPYC), summing to 25 s.", "Together these used 28 vCPU-minutes."]}}